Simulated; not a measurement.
{"formula": "Mg2RhCu2", "space_group": "R-3m", "property": "plasma frequency and Fermi velocity", "method": {"name": "r²SCAN", "program": "The DFT code and BoltzTraP2 26.3.1", "known_error": "In our tests on 28 metals, its plasma frequencies missed the measured ones by 13% in the median and were mostly too high, most of all in the magnets Fe and FeSn, at 1.7 and 2.6 times the measured."}, "notes": ["BoltzTraP2 interpolated the bands from 299 irreducible k-points. The sums over the Fermi surface are at 300 K, without spin–orbit coupling. The plasma frequency is Drude's, unscreened. All electrons are taken to have one mean free path λ, which isn't calculated. Correlations that make electrons heavier are left out."], "values": {"plasma_frequency_eV": 5.83, "rms_fermi_velocity_1e5_m_per_s": 7.15, "resistivity_times_mean_free_path_1e-16_ohm_m2": 10.5, "lowest_plasma_frequency_eV": 5.81, "highest_plasma_frequency_eV": 5.84, "resistivity_times_mean_free_path_along_best_axis_1e-16_ohm_m2": 9.89, "resistivity_times_mean_free_path_along_worst_axis_1e-16_ohm_m2": 10.9}, "structure": {"cell": {"a": 4.241, "c": 13.734}, "sites": [["Mg", "6c", 0, 0, 0.3969], ["Rh", "3a", 0, 0, 0], ["Cu", "6c", 0, 0, 0.1921]], "relaxed_in": "r²SCAN", "starting_structure": "a calculated one from the Alexandria database"}, "ground_state": {"method": "r²SCAN", "program": "dft", "energy_above_hull_meV_per_atom": 98, "magnetic_order": "none"}, "notes_on_the_results": {"notes": ["The plasma frequency is 5.84 eV in the ab plane and 5.81 along c, with a root mean square of 5.83. On their own k-mesh, these sums have 0.36 states per eV and atom at the Fermi level.", "The resistivity times λ is 10.9 × 10⁻¹⁶ Ω m² in the ab plane and 9.89 along c, with a harmonic mean of 10.5."]}, "run_times": {"this_property": ["r²SCAN single point with band energies, 3 runs (5 atoms, 675 k-points): from 5 s (bands at 146 k-points) to 11 s (bands at 320 k-points) on 4 vCPUs (AMD EPYC), summing to 23 s.", "BoltzTraP2, band interpolation and Boltzmann transport, 2 runs (5 atoms, 3 bands): 9 s (146 irreducible k-points) and 10 s (299 irreducible k-points) on 4 vCPUs (Intel Xeon).", "Together these used 2.8 vCPU-minutes."]}}